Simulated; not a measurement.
{"formula": "CaF2", "space_group": "Fm-3m", "property": "a dopant's or impurity's charge states, levels and formation energy", "of": {"defect": "interstitial Ar"}, "series": ["Guests between the atoms in CaF2 (Fm-3m)", "Ar between the atoms in different crystals"], "results": {"r²SCAN": {"method": {"name": "r²SCAN supercell at one k-point, searched from several starting structures in PBEsol, corrected for its size, and set against HSE06's band edges, with the energies of the states that are stable or nearly so from a larger supercell of 117 atoms", "program": "VASP 6.6.1 for the supercells and the alignment of the band edges, and our DFT code for the host's permittivities, gap in HSE06 and competing phases, with our own scripts for the search, the relaxations and the size correction", "known_error": "As it's run here, against 10 measured levels of interstitials (all in Si or Ge), this method was 0.08 eV off on average, or 7% of the gap (18% at worst), where guessing mid-gap is 27% off. Any that it didn't find in the gap (2) count as at its edge. That passed our mark. The tests of the method as it's run here weren't blind: the calculation, and our rules for which values count, were refined after results on those cases had been seen, though nothing was fitted to them. Formation energies were checked only for 8 interstitial 3d metals in Si, and were 0.43 eV (16%) from measured ones on average, and mostly too low.", "formation_energies": "They are VASP's, all lowered by 0.06 eV, which is our DFT code's difference from it on single points at a charge of 0, each with its own elements. That is because VASP's PAW files here are lighter."}, "values": {"host_band_gap_in_HSE06_eV": 9.44, "stable_charges": [0], "transition_levels": [], "formation_energy_with_fermi_level_at_valence_band_top_eV": {"0": 3.4}, "formation_energy_with_fermi_level_in_mid_gap_eV": 3.4, "growth_for_these_energies": {"favours_the_defect": "most", "chemical_potentials_from_elements_at_0_K_eV": {"Ar": 0.0}, "in_equilibrium_with": ["elemental Ar"]}}, "bader_charges": {"method": "Bader's partition of r²SCAN's density in our DFT code, on VASP's structures and spins, in units of e. They are usually much smaller than formal charges.", "by_the_cell's_charge": {"0": {"guest": 0.0, "nearest_neighbours": [{"element": "Ca", "count": 6, "mean_charge": 1.69, "in_the_perfect_crystal": 1.69}, {"element": "F", "count": 8, "mean_charge": -0.85, "in_the_perfect_crystal": -0.85}]}}}, "second_code": {"method": "Our DFT code repeated the stable states in r²SCAN as single points on VASP's structures and spins, with its own PAW files and its own energies of the elements. It then searched each for a lower electronic state, with the spin free and the atoms held. The structures, the band edges, any change in a larger supercell and any hydrogen-like estimate are taken from the first calculation, so those aren't checked.", "formation_energy_from_the_elements_in_mid_gap": {"VASP_eV": 3.46, "dft_eV": 3.4, "difference_as_percent": -1.7}, "search_by_charge": {"0": "It found no state more than 0.05 eV lower."}}}, "HSE06": {"method": {"name": "HSE06 supercell at one k-point, with the atoms relaxed from where r²SCAN left them after a search in PBEsol, and corrected for its size, with r²SCAN's changes of energy in a larger supercell of 117 atoms", "program": "Our DFT code, after the semilocal runs in VASP 6.6.1, with our own scripts for the search, the relaxations and the size correction", "known_error": "As it's run here, against 9 measured levels of interstitials (all in Si or Ge), this method was 0.13 eV off on average, or 12% of the gap (28% at worst), where guessing mid-gap is 26% off. Any that it didn't find in the gap (2) count as at its edge. That missed our pass mark, since it lacked over a fifth of the levels. It gave no value for 1 more. The tests of the method as it's run here weren't blind: the calculation, and our rules for which values count, were refined after results on those cases had been seen, though nothing was fitted to them."}, "values": {"host_band_gap_eV": 9.44, "stable_charges": [0], "transition_levels": []}}, "DD-RSH-CAM": {"method": {"name": "DD-RSH-CAM supercell at one k-point, with the atoms relaxed from where r²SCAN left them after a search in PBEsol, and corrected for its size, with r²SCAN's changes of energy in a larger supercell of 117 atoms", "program": "Our DFT code, after the semilocal runs in VASP 6.6.1, with our own scripts for the search, the relaxations and the size correction", "known_error": "As it's run here, against 9 measured levels of interstitials (all in Si or Ge), this method was 0.23 eV off on average, or 20% of the gap (54% at worst), and mostly too high, where guessing mid-gap is 26% off. Any that it didn't find in the gap (2) count as at its edge. That missed our pass mark, since it lacked over a fifth of the levels. It gave no value for 1 more. The tests of the method as it's run here weren't blind: the calculation, and our rules for which values count, were refined after results on those cases had been seen, though nothing was fitted to them."}, "values": {"host_band_gap_eV": 13.34, "stable_charges": [0], "transition_levels": []}}}, "agreement": "The functionals r²SCAN, HSE06 and DD-RSH-CAM agree that this defect stays neutral, with no donor or acceptor level. These results aren't independent: the hybrids start from r²SCAN's structures and spins, or from each other's, and try no other charge, and r²SCAN takes HSE06's band edges.", "formation_energy_from_the_elements_in_mid_gap": {"about": "The guest comes from its element at 0 K, and any atom that it replaces returns to its own, so no compound limits their chemical potentials. The Fermi level is in the middle of HSE06's gap, and each method has its own lowest charge there. The elements have r²SCAN's structures and magnetic orders in each method, but for weak moments and moves worth under 0.05 eV, and any change that r²SCAN found in a larger supercell is added in each. Unless it's noted otherwise, the r²SCAN and rev-vdW-DF2 values are VASP's, shifted by our DFT code's difference from it on single points in r²SCAN. The HSE06 value comes from the same code and supercells as its levels, with no dispersion forces. The rev-vdW-DF2 value comes from single points in VASP on r²SCAN's structures and spins, at each charge within 0.5 eV of the lowest in r²SCAN. HSE06's and rev-vdW-DF2's formation energies haven't been checked against measurements.", "r²SCAN": {"program": "VASP, shifted towards our DFT code", "charge": 0, "energy_eV": 3.4}, "HSE06": {"program": "our DFT code", "charge": 0, "energy_eV": 3.74, "by_charge_with_fermi_level_at_valence_band_top_eV": {"0": 3.74}}, "rev-vdW-DF2": {"program": "VASP, shifted towards our DFT code", "charge": 0, "energy_eV": 3.31}, "agreement": {"on_the_sign": "they agree", "spread_eV": 0.43, "spread_as_percent_of_the_mean_size": 12}}, "explaining_quantities": {"about": "These are for the first supercell, and the charges that came out stable, except those whose energy is only an estimate. Each functional relaxes from the last one's structure, and stops once it's predicted to gain under 8 meV more (16 in r²SCAN, after its first step), so distances may be a few hundredths of an Å off its own minimum, or still the last one's. One k-point can split bonds that should be equal, by as much as 6% for a soft centre in a narrow gap, and so a splitting of that size doesn't show a real distortion. A guest's move off its site may be false too. Orbitals are Kohn–Sham ones at the supercell's one k-point, which misses the band edges, and count from that functional's own valence-band top with no correction for the cell's charge, so they aren't transition levels. The nearest atoms needn't all be bonded.", "host_band_edges_on_r²SCAN's_structure_with_the_mean_potentials_aligned": {"r²SCAN": {"valence_band_top_eV": 0.0, "conduction_band_bottom_eV": 8.04}, "HSE06": {"valence_band_top_eV": -1.04, "conduction_band_bottom_eV": 8.41}}, "host_static_permittivity_in_r²SCAN_principal_values": [7.2, 7.2, 7.2], "r²SCAN": {"moments_and_shares": "within VASP's atomic spheres", "by_charge": {"0": {"nearest_atoms_Å": {"F": [2.51, 2.51, 2.51, 2.51, 2.51, 2.51, 2.51, 2.51], "Ca": [2.78, 2.79, 2.79, 2.79]}, "largest_move_of_a_host_atom_Å": 0.16, "the_cell's_moment_μB": 0, "highest_filled_orbital": {"eV": -0.03, "percent_on_the_guest": 14}, "lowest_empty_orbital": {"eV": 8.67, "percent_on_the_guest": 0}}}}, "HSE06": {"moments_and_shares": "Hirshfeld's and Voronoi's, in our DFT code", "by_charge": {"0": {"nearest_atoms_Å": {"F": [2.51, 2.51, 2.51, 2.51, 2.52, 2.51, 2.52, 2.52], "Ca": [2.81, 2.81, 2.81, 2.81]}, "largest_move_of_a_host_atom_Å": 0.16, "the_cell's_moment_μB": 0, "highest_filled_orbital": {"eV": 0.0, "percent_on_the_guest": 17}, "lowest_empty_orbital": {"eV": 10.08, "percent_on_the_guest": 0}}}}, "DD-RSH-CAM": {"moments_and_shares": "Hirshfeld's and Voronoi's, in our DFT code", "by_charge": {"0": {"nearest_atoms_Å": {"F": [2.51, 2.51, 2.51, 2.51, 2.51, 2.51, 2.51, 2.52], "Ca": [2.81, 2.81, 2.81, 2.81]}, "largest_move_of_a_host_atom_Å": 0.16, "the_cell's_moment_μB": 0, "highest_filled_orbital": {"eV": 0.17, "percent_on_the_guest": 25}, "lowest_empty_orbital": {"eV": 14.0, "percent_on_the_guest": 0}}}}}, "structure": {"host": {"relaxed_in": "r²SCAN", "relaxed_by": "our DFT code", "cell": {"a": 5.438}, "sites": [["Ca", "4a", 0, 0, 0], ["F", "8c", 0.25, 0.25, 0.25]], "starting_structure": "a measured one from the Crystallography Open Database"}, "defect_in_r²SCAN": {"supercell_vectors_Å": [[-2.719, 5.438, 8.157], [8.157, 5.438, 2.719], [-8.157, 5.438, -2.719]], "the_16_nearest_atoms_from_the_guest_by_charge_Å": {"0": [["F", -1.45, 1.45, -1.45], ["F", 1.45, 1.44, -1.45], ["F", -1.45, 1.44, 1.46], ["F", 1.45, 1.45, 1.45], ["F", -1.45, -1.45, -1.45], ["F", 1.45, -1.45, -1.45], ["F", -1.44, -1.45, 1.45], ["F", 1.46, -1.44, 1.45], ["Ca", 0.0, 0.0, -2.78], ["Ca", 2.79, 0.0, 0.0], ["Ca", -2.79, 0.0, 0.0], ["Ca", 0.0, 0.0, 2.79], ["Ca", 0.0, 2.79, 0.0], ["Ca", 0.0, -2.8, 0.0], ["F", -1.37, 1.34, -4.09], ["F", -4.09, -1.35, 1.37]]}}}, "notes": {"on all the methods": ["Charges from +2 to −2 were calculated, in a supercell of 60 atoms whose images lie 10.2 Å apart. There, at one mean-value k-point, away from Γ, VASP relaxed 30 defect structures with PBEsol, and then, with r²SCAN, the best at each charge that the defect held. A relaxation stops, often at its first step in the second functional, once it is predicted to gain under 4 meV more in the first or 8 meV in the second (16 after its first step), and that gain is counted. One that runs out of steps may have up to 50 meV left. The size correction (after Kumagai and Oba) uses a static permittivity of 7.2. Of the structures in PBEsol, 24 began from random places, at a charge of 0. An earlier best structure at each such charge was also relaxed further in PBEsol, towards a tolerance of 0.2 meV. Where PBEsol left other forms near the best there, the lowest few were relaxed in r²SCAN too. That stage found no clearly lower state that is counted.", "Only its likeliest places and some random ones were calculated, so a lower one may have been missed.", "A guest that takes a host atom's site, and leaves that atom between the others, can count as this defect too, but the search often misses such forms. The values aren't compared with those of the two as separate defects, which may cost less.", "Only the nearest neighbours are listed, so longer bonds may be left out.", "Every value leaves out spin–orbit coupling, which in r²SCAN hardly changes the host's gap.", "The host was relaxed with its symmetry kept. On a coarser k-mesh that both codes took, VASP's gap with the supercell's PAW files differs from our DFT code's in HSE06 by −0.006 eV (−0.1%), and in DD-RSH-CAM by −0.030 eV (−0.2%).", "DD-RSH-CAM's share of exact exchange comes from the electronic permittivity in r²SCAN, and wasn't made self-consistent. Fitted to the screening in the random-phase approximation on r²SCAN's bands, its inverse range is 1.51 Å⁻¹.", "The search can still miss a lower structure. In 91 settled defects of a random sample, twelve further random starting structures at each charge that they held lowered the least energy at some Fermi level by over 0.1 eV in 11, in r²SCAN's first supercell. The median of those falls was 0.4 eV (17% of the gap), and the largest 1.9 eV. Counting unstable charges too, 27 of 424 states fell by over 0.1 eV. This record's search had one more round than was tested there, and how often that still misses a structure wasn't measured.", "To scale any error here, 0.1 eV is 1.1% of this crystal's gap in HSE06. The tests and other runs of ours that the methods' notes cite mostly used earlier builds of the programs."], "on r²SCAN": ["Aligned by the mean electrostatic potential, HSE06's valence-band top lies 1.04 eV below r²SCAN's, and its conduction-band bottom 0.37 eV above r²SCAN's, whose gap is 8.04 eV with the supercell's settings. Unless it is said below, a deep level stays put while those edges move, so its depth changes by that edge's shift.", "With r²SCAN, VASP also relaxed the states that are stable or nearly so in a larger supercell, of 117 atoms whose images lie 12.8 Å apart, and corrected them likewise. That changed their energies by −0.03 eV at 0. The results include those changes, while the structures are the first cell's. Any other charge takes the change of the nearest one that was repeated. Counting from the valence-band top, the first cell alone gave no level in the gap.", "The defect is neutral at every Fermi level, with no level in the gap.", "At a charge of 0, it has 8 F at 2.51 Å and 6 Ca at 2.79 Å.", "HSE06 often makes so wide a gap too narrow, by a few tenths of an eV or, in the widest, by over 2 eV, so levels may lie further from one edge or both than is given, and one just inside the true gap may be missed. The edges' error also passes into the formation energies of charged states, and of those with a shallow or localised carrier.", "The chemical potentials rest on energies at 0 K in r²SCAN, by our DFT code, of the elements, the host and any competing phases, each relaxed within its symmetry and searched for lower magnetic states in small cells. Those phases were picked from lists of known and predicted crystals by earlier calculations and learned potentials' estimates, so one may have been missed. Unmeasured cells that seem to be only the host with a little of the guest weren't counted."], "on HSE06": ["Our DFT code then relaxed the perfect cell and one of the defect's structures in HSE06, on the same lattice. The perfect cell's atoms hardly moved. The valence-band top is the perfect cell's highest level, moved by HSE06's step from its k-point to the true top, and the gap of 9.4 eV is HSE06's by our DFT code.", "At each structure's end our DFT code searched for a lower electronic state, with the net spin free. The atoms were held in that search, so it can miss a state that is lower only once they have moved. For the states that count it found none more than 0.03 eV lower.", "With r²SCAN, VASP also relaxed the states that are stable or nearly so in a larger supercell, of 117 atoms whose images lie 12.8 Å apart, and corrected them likewise. That changed their energies by −0.03 eV at 0. HSE06 wasn't run in that cell, and its energies at those charges are given the same changes. Any other charge takes the change of the nearest one that was repeated.", "The defect is neutral at every Fermi level, with no level found in the gap. No positive state was found to be stable in the gap. No negative state was found to be stable in the gap.", "Counting from the valence-band top, the study from r²SCAN's energies, in the same gap, has no level in the gap.", "At a charge of 0, it has 8 F at 2.51 Å and 6 Ca at 2.81 Å.", "The defect's own relaxation in HSE06 gained 0.01 eV at 0.", "HSE06 often makes so wide a gap too narrow, by a few tenths of an eV or, in the widest, by over 2 eV, so levels may lie further from one edge or both than is given, and one just inside the true gap may be missed."], "on DD-RSH-CAM": ["Our DFT code then relaxed the perfect cell and one of the defect's structures in DD-RSH-CAM, on the same lattice. The perfect cell's atoms hardly moved. The valence-band top is the perfect cell's highest level, moved by DD-RSH-CAM's step from its k-point to the true top, and the gap of 13.3 eV is DD-RSH-CAM's by our DFT code. DD-RSH-CAM's share of exact exchange falls from 100% at short range to 46% at long range, which is the inverse of the crystal's electronic permittivity, and is half way between at 0.3 Å.", "At each structure's end our DFT code searched for a lower electronic state, with the net spin free. The atoms were held in that search, so it can miss a state that is lower only once they have moved. For the states that count it found none more than 0.03 eV lower.", "With r²SCAN, VASP also relaxed the states that are stable or nearly so in a larger supercell, of 117 atoms whose images lie 12.8 Å apart, and corrected them likewise. That changed their energies by −0.03 eV at 0. DD-RSH-CAM wasn't run in that cell, and its energies at those charges are given the same changes. Any other charge takes the change of the nearest one that was repeated.", "The defect is neutral at every Fermi level, with no level found in the gap. No positive state was found to be stable in the gap. No negative state was found to be stable in the gap.", "Counting from the valence-band top, the study from r²SCAN's energies, in HSE06's gap of 9.4 eV, has no level in the gap.", "At a charge of 0, it has 8 F at 2.51 Å and 6 Ca at 2.81 Å.", "The defect's own relaxation in DD-RSH-CAM gained 0.03 eV at 0.", "In our tests on seven alkali halides, DD-RSH-CAM's gap was within 0.45 eV of the measured one in five, and 0.8 and 1.3 eV too wide in the two fluorides. So this gap may be too wide, and levels may lie nearer one edge or both than is given."]}, "run_times": ["HSE06 single point, with a search for lower states, in our DFT code (60 atoms): 194 s on 8 vCPUs (AMD EPYC).", "HSE06 relaxation, with a search for lower states, in our DFT code, 2 runs (60 to 61 atoms): 82 to 337 s each on 8 vCPUs (AMD EPYC).", "HSE06 band edges of the host in our DFT code (3 atoms): 7 s on 16 vCPUs (AMD EPYC).", "DD-RSH-CAM single point, with a search for lower states, in our DFT code (60 atoms): 270 s on 8 vCPUs (AMD EPYC).", "DD-RSH-CAM relaxation, with a search for lower states, in our DFT code, 2 runs (60 to 61 atoms): 139 to 517 s each on 8 vCPUs (AMD EPYC).", "DD-RSH-CAM band edges of the host in our DFT code (3 atoms): 8 s on 16 vCPUs (AMD EPYC).", "HSE06 single point of a reference in our DFT code (1 atoms): 6 s on 8 vCPUs (AMD EPYC).", "r²SCAN single point, with a search for lower states, in our DFT code, 2 runs (60 to 61 atoms): 30 to 43 s each on 8 vCPUs (AMD EPYC).", "r²SCAN single point of a reference in our DFT code (1 atoms): 11 s on 8 vCPUs (Intel Xeon)."]}